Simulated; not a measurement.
{"fragment": "O", "formula": "O", "covered_by": "hfac*, 3 in the cell, or 1.9 a nm²", "abbreviations": {"hfac": "hexafluoroacetylacetonate, C5HO2F6"}, "face": "Ir(111)", "about": "Part of a network of reactions for the thermal atomic layer deposition of Ir on itself. The slab was cut from the crystal at rev-vdW-DF2's lattice (a = 3.859 Å), and is 11.1 Å thick, with its lowest 67% of atoms held. In rev-vdW-DF2's tests of this slab with Cl, CO and an adatom, a finer k-mesh than the energies' moved an energy of adsorption by up to 0.02 eV (1.0%), a wider cell (where the site was the same) by 0.05 eV (2.3%), and more held layers by 0.06 eV (2.9%), where the percentages are of those energies' mean size.", "method": "Plane-wave PAW DFT in our DFT code. rev-vdW-DF2 made the structures and vibrations, from starts that learned potentials proposed, and r²SCAN+rVV10, optB88-vdW and RPBE are single points on those structures. optB88-vdW is close kin to rev-vdW-DF2, so their agreement shows little. RPBE has no dispersion, so it binds large fragments too weakly, to the slab and to each other. A star marks what is adsorbed. Energies are electronic, with no zero-point energy unless they say so. PET-MAD ran with D3 dispersion. The slab is Ir150, with its lowest 100 atoms held, in a cell of 1.61 nm² by 30 Å, with a dipole correction. Its k-mesh is 2×2 shifted for structures and 3×3 shifted for energies, which are extrapolated from a Gaussian smearing of 0.2 eV. Each energy had a search for lower electronic states. rev-vdW-DF2's also tested for a magnet, and the other methods have spin only where it found one. In a bond or a structure the slab's atoms are marked (s) and the layer's (l), and z is from the slab's highest atom under the layer alone. Atoms count as bonded within 1.22 times the sum of their covalent radii plus 0.1 Å, and hollows of different stacking aren't told apart. Wavenumbers are with the slab held still, so by the reduced mass the stretch of a bond to one of its atoms is too low, by up to about half where that atom is much the lighter. The layer is held still too, so the stretch of a heavy atom's bond to one of its light atoms can be several times too low. The layer's copies are spectators, and whatever the equation names is added to them. Every structure has that same count, which stay whole on the slab but are arranged anew, and its energy is taken against the layer alone, as its own search arranged it, which needn't be the lowest way. What is added can squeeze the spectators into the rest of a small cell, which can cost more than on a wide face at this coverage. Only a metal atom that is added, bare or in a complex, may bond to spectators, and not if one of its ligands is their like. Any other bond to one counts as another species, and so as another step. Whether such a layer would form, or last at a process's temperature, isn't tested here.", "the_layer_alone_in_rev-vdW-DF2": {"copies_by_their_bonds": {"C to 1 Ir (×2); O to 1 Ir (×2)": 3}}, "known_errors": ["Against 9 binding energies of H, O and small molecules on Ru, Rh and Ir, derived from measurements, the mean absolute error was 0.33 eV (29% of the mean size) in rev-vdW-DF2, 0.49 (43%) in r²SCAN+rVV10, 0.33 (29%) in optB88-vdW and 0.29 (25%) in RPBE. In rev-vdW-DF2, all of them were too strong. RPBE's error is mostly that of NH₃ and two alkanes, which it binds too weakly or not at all. In rev-vdW-DF2, 7 differences between them of over 0.2 eV (0.61 on average) were 25% off, and 100% had the right sign. So rev-vdW-DF2 missed our pass mark (0.2 eV and 25%, with differences under 50% off and 85% right in sign). Trends between faces are barely tested. No measured case had a halogen, a precursor or a large ligand, or was on Mo or a compound.", "That check is of clean faces. Among spectators only two values were checked, water's binding among O on Ru and CO's barrier to burning among O on Rh (with 0.44 of a layer, against the measured 0.5), and the mean absolute error was 0.18 eV (20% of the mean size) in rev-vdW-DF2, 0.33 (37%) in r²SCAN+rVV10, 0.18 (21%) in optB88-vdW and 0.27 (30%) in RPBE. These are too few for a pass.", "A lower arrangement may exist. A fragment that is no step's reactant has seldom had such a start.", "Of 161 random states and tops on covered faces, a search twice as long from another seed found one lower by over 0.1 eV for 29 (18%), by 1.12 eV at most, and only a higher one for 25. It found one for 1 of the 2 that had none.", "In 14 random cases with no spin in the narrower cells, VASP's r²SCAN+rVV10 gave the saddles' heights over their two ends within 0.008 eV of this program's on average (1.0% of their mean size), and 0.04 eV at worst."], "search": "The learned potential PET-MAD relaxed 73 starts, and then 32 changes to the lowest. Some were set aside, as it bonded to a spectator (8 starts); a spectator broke up (3 starts). Another learned potential relaxed the lowest again. DFT relaxed 4 of the proposed structures.", "reaction": "H2O(g) → O* + H2(g)", "its_energy_eV": {"covered": {"rev-vdW-DF2": 0.58, "r²SCAN+rVV10": 0.57, "optB88-vdW": 0.53, "RPBE": 1.03, "range": "0.50 eV, 74% of their mean size (0.05 eV without RPBE)", "signs": "agree"}, "clean": {"rev-vdW-DF2": 0.44, "r²SCAN+rVV10": 0.42, "optB88-vdW": 0.4, "RPBE": 0.85}}, "rise_from_the_clean_face_eV": {"rev-vdW-DF2": 0.13, "r²SCAN+rVV10": 0.14, "optB88-vdW": 0.13, "RPBE": 0.19, "range": "0.06 eV, 41% of their mean size (0.01 eV without RPBE)", "signs": "agree"}, "in_rev-vdW-DF2": {"bonded": "O to 3 Ir", "bonded_on_the_clean_face": "O to 3 Ir", "bonds_to_the_slab_Å": {"O1–Ir(s)": [2.05, 2.05, 2.05]}, "bader_charge_e": -0.75, "work_function_eV": {"the_layer_alone": 6.14, "with_it": 6.18}, "wavenumbers_cm-1": "342 343 495", "to_the_nearest_spectators_Å": ["O1–F(l) 3.67", "O1–F(l) 3.67", "O1–F(l) 3.69"], "structure_Å": "O1 0.00 0.00 1.24; Ir(s) 1.39 0.80 -0.04; Ir(s) -1.38 0.80 -0.05; Ir(s) 0.00 -1.60 -0.05; F(l) -0.18 -3.24 2.96; F(l) -2.71 1.78 2.96; F(l) 2.92 1.46 2.96"}, "notes": ["Some of the clean face's values are from a cell of another width."], "run_times": ["a search for a fragment's layers with the learned potential PET-MAD (234 atoms): 5,997 s on 16 vCPUs (AMD EPYC).", "anneals by molecular dynamics, and relaxations with a learned potential, and not DFT (192 atoms): 169 s on one shared H100.", "relaxations with a learned potential, and not DFT, 2 runs (192 to 193 atoms): 2 to 3 s each on one shared H100.", "rev-vdW-DF2 relaxation of a slab in our DFT code, 8 runs (192 to 193 atoms): 319 to 846 s each on 16 vCPUs (AMD EPYC, Intel Xeon).", "a run of our DFT code that needed more memory, 3 runs (192 to 193 atoms): 425 to 574 s each on 16 vCPUs (AMD EPYC, Intel Xeon).", "a run of our DFT code that needed more memory (192 atoms): 1,212 s on 32 vCPUs (AMD EPYC).", "rev-vdW-DF2 single point on a slab in our DFT code, with a search for lower electronic states (192 atoms): 1,584 s on 60 vCPUs (Intel Xeon).", "a search for a fragment's poses with the learned potential PET-MAD (151 atoms): 61 s on 16 vCPUs (AMD EPYC).", "a search for a fragment's poses among spectators with the learned potential PET-MAD (193 atoms): 885 s on 16 vCPUs (Intel Xeon).", "rev-vdW-DF2 single point on a slab in our DFT code, with a search for lower electronic states, 2 runs (192 to 193 atoms): 722 to 1,171 s each on 32 vCPUs (AMD EPYC).", "r²SCAN+rVV10 single point on a slab in our DFT code, with a search for lower electronic states, 2 runs (192 to 193 atoms): 759 to 1,039 s each on 16 vCPUs (AMD EPYC).", "optB88-vdW single point on a slab in our DFT code, with a search for lower electronic states, 2 runs (192 to 193 atoms): 357 to 359 s each on 16 vCPUs (AMD EPYC).", "RPBE single point on a slab in our DFT code, with a search for lower electronic states, 2 runs (192 to 193 atoms): 304 to 930 s each on 16 vCPUs (AMD EPYC, Intel Xeon).", "rev-vdW-DF2 single point on a slab in our DFT code, with a search for lower electronic states (192 atoms): 203 s on 16 vCPUs (AMD EPYC).", "rev-vdW-DF2 force constants of an adsorbate by finite differences in our DFT code (193 atoms): 493 s on 16 vCPUs (AMD EPYC)."]}